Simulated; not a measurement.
{"material": "Mg₀.₁₈₇₅Zn₀.₈₁₂₅O/ZnO on GaN(10−10)", "family": "junctions of wurtzite nitrides and oxides", "design": {"substrate": "GaN", "face": "10-10", "first": "Mg0.1875Zn0.8125O", "second": "ZnO"}, "junction": "Mg₀.₁₈₇₅Zn₀.₈₁₂₅O/ZnO on GaN(10−10)", "substrate": "GaN", "face": "10-10", "method": "VASP. Each layer is strained to the substrate's lattice and relaxed in r²SCAN+rVV10. Its band edges are HSE06's, plus the shift that spin–orbit coupling gives the valence edge in r²SCAN. A superlattice of the two, relaxed in r²SCAN, lines them up. An alloy's conduction edge is the centre of its lowest unfolded valley.", "check_against_measurements": {"summary": "Against ten measured wurtzite junctions, all with GaN or ZnO as one side, changes in the barrier for holes were worse than predicting none. That comes from ScAlN on GaN, which missed a second-hand value (Jin et al., 2020, as quoted by Lonergan et al., 2026) by 0.79 eV. Our DFT code gives the same barrier within 0.01, and the cause is unchecked. Scandium was left out of these rules after that was seen. The other nine missed by 0.07 on average, where their measured barriers average only 0.11 and none is over 0.25, so they miss the bar too. Of four barriers for electrons, two came out at about half the measured value, and one at over twice it. Larger barriers are unchecked, and the gaps weren't scored.", "properties": {"barrier for electrons": {"bar": "missed, with only four measured junctions against the six needed, which were 0.18 eV off on barriers that average 0.33", "least_change_taken_as_resolved": "0.35 eV"}, "barrier for holes": {"bar": "missed, with an error in a change of 0.25 eV, or 0.09 without one junction with scandium, where predicting no change has 0.17 and the bar is half of that", "least_change_taken_as_resolved": "0.35 eV"}}, "failed": {"barrier for holes, counting one junction with scandium, which was then left out of the family": "an error in a change of 0.25 eV, against a bar of 0.09 and 0.17 for predicting no change"}}, "limits": "The atoms are at rest and the interfaces abrupt. Each layer is taken as coherent and uniform, whether or not it could be grown so. This method's gaps are mostly too small, by up to about 0.3 eV in cubic III–V compounds, 0.5 in cubic II–VI ones and 0.9 in ZnO, so it can close a narrow gap that is really open. An alloy's small cell can split its top valence bands without any strain, which lifts its valence edge. The small cell also mixes the valleys, so the conduction edge can lie 0.3 eV above the cell's lowest level, and is then uncertain by about 0.1.", "definition": "A barrier is the step in energy that a carrier meets in passing from the first layer into the second, as the mean of the superlattice's two interfaces. For electrons it is the second layer's conduction edge less the first's, and for holes the first layer's valence edge less the second's.", "barriers_eV": {"HSE06": {"electrons": -0.233, "holes": -0.142}, "HSE06 with spin–orbit coupling": {"electrons": -0.233, "holes": -0.139}}, "alignment_as_calculated": "of type I, with both carriers in the second layer, though its smaller barrier is near enough to zero for the method's error to change the type", "first_layer": {"material": "Mg0.1875Zn0.8125O", "cell": "one special quasirandom structure of 32 atoms", "unstrained_a_by_Vegards_law_A": 3.229, "mean_strain_in_plane_percent": -1.02, "strain_along_growth_axis_percent": 1.27, "mean_tensile_stress_in_plane_GPa": -1.6, "mean_bond_lengths_A": {"Mg–O": 1.954, "Zn–O": 1.968}, "band_gap_eV": {"HSE06": 2.856, "HSE06 with spin–orbit coupling": 2.847}, "HSE06_valleys_above_conduction_edge_eV": {"Γ": [0.0], "U": [4.61, 4.63, 4.61], "M": [5.17, 5.28, 5.16], "K": [6.4]}, "r2SCAN_splitting_of_top_two_valence_bands_by_strain_and_the_cells_low_symmetry_eV": 0.085, "structure_before_relaxing": {"cell_A": [[10.362, 0.0, 0.0], [0.0, 6.364, 0.0], [0.0, -3.182, 5.627]], "symbols": ["Mg", "O", "Zn", "O", "Zn", "O", "Zn", "O", "Mg", "O", "Zn", "O", "Zn", "O", "Mg", "O", "Zn", "O", "Zn", "O", "Zn", "O", "Zn", "O", "Zn", "O", "Zn", "O", "Zn", "O", "Zn", "O"], "positions_A": [[1.295, 0.0, 1.876], [3.238, 0.0, 1.876], [3.886, 1.591, 0.938], [0.648, 1.591, 0.938], [1.295, -1.591, 4.689], [3.238, -1.591, 4.689], [3.886, 0.0, 3.751], [0.648, 0.0, 3.751], [1.295, 3.182, 1.876], [3.238, 3.182, 1.876], [3.886, 4.773, 0.938], [0.648, 4.773, 0.938], [1.295, 1.591, 4.689], [3.238, 1.591, 4.689], [3.886, 3.182, 3.751], [0.648, 3.182, 3.751], [6.476, 0.0, 1.876], [8.419, 0.0, 1.876], [9.067, 1.591, 0.938], [5.829, 1.591, 0.938], [6.476, -1.591, 4.689], [8.419, -1.591, 4.689], [9.067, 0.0, 3.751], [5.829, 0.0, 3.751], [6.476, 3.182, 1.876], [8.419, 3.182, 1.876], [9.067, 4.773, 0.938], [5.829, 4.773, 0.938], [6.476, 1.591, 4.689], [8.419, 1.591, 4.689], [9.067, 3.182, 3.751], [5.829, 3.182, 3.751]]}, "structure_after_relaxing": {"cell_A": [[10.362, 0.0, 0.0], [0.0, 6.364, 0.0], [0.0, -3.182, 5.664]], "symbols": ["Mg", "O", "Zn", "O", "Zn", "O", "Zn", "O", "Mg", "O", "Zn", "O", "Zn", "O", "Mg", "O", "Zn", "O", "Zn", "O", "Zn", "O", "Zn", "O", "Zn", "O", "Zn", "O", "Zn", "O", "Zn", "O"], "positions_A": [[1.269, 0.003, 1.883], [3.234, -0.001, 1.907], [3.87, 1.601, 0.945], [0.666, 1.593, 0.935], [1.277, -1.584, 4.739], [3.256, -1.6, 4.741], [3.865, -0.003, 3.773], [0.668, 0.0, 3.745], [1.267, 3.185, 1.877], [3.229, 3.181, 1.924], [3.871, 4.761, 0.946], [0.666, 4.777, 0.936], [1.277, 1.584, 4.74], [3.256, 1.593, 4.742], [3.86, 3.178, 3.777], [0.685, 3.182, 3.747], [6.464, 0.002, 1.893], [8.44, 0.0, 1.901], [9.056, 1.591, 0.923], [5.846, 1.596, 0.926], [6.461, -1.594, 4.723], [8.433, -1.594, 4.73], [9.057, -0.001, 3.768], [5.842, 0.001, 3.754], [6.474, 3.183, 1.906], [8.448, 3.182, 1.906], [9.056, 4.774, 0.923], [5.846, 4.77, 0.927], [6.461, 1.596, 4.723], [8.433, 1.592, 4.73], [9.074, 3.181, 3.771], [5.821, 3.183, 3.757]]}}, "second_layer": {"material": "ZnO", "cell": "four atoms", "unstrained_a_by_Vegards_law_A": 3.228, "mean_strain_in_plane_percent": -1.03, "strain_along_growth_axis_percent": 1.32, "mean_tensile_stress_in_plane_GPa": -1.8, "mean_bond_lengths_A": {"Zn–O": 1.965}, "band_gap_eV": {"HSE06": 2.481, "HSE06 with spin–orbit coupling": 2.475}, "HSE06_valleys_above_conduction_edge_eV": {"Γ": [0.0], "U": [4.81, 4.86, 4.81], "M": [5.31, 5.43, 5.31], "K": [6.89]}, "r2SCAN_splitting_of_top_two_valence_bands_eV": 0.074, "structure_before_relaxing": {"cell_A": [[5.181, 0.0, 0.0], [0.0, 3.182, 0.0], [0.0, -1.591, 2.813]], "symbols": ["Zn", "O", "Zn", "O"], "positions_A": [[1.295, 0.0, 1.875], [3.238, 0.0, 1.875], [3.886, 1.591, 0.938], [0.648, 1.591, 0.938]]}, "structure_after_relaxing": {"cell_A": [[5.181, 0.0, 0.0], [0.0, 3.182, 0.0], [0.0, -1.591, 2.832]], "symbols": ["Zn", "O", "Zn", "O"], "positions_A": [[1.282, 0.001, 1.894], [3.251, -0.001, 1.909], [3.872, 1.59, 0.938], [0.661, 1.592, 0.923]]}}, "superlattice_before_relaxing": {"cell_A": [[10.362, 0.0, 0.0], [0.0, 6.364, 0.0], [0.0, 0.0, 22.657]], "symbols": ["Mg", "O", "Zn", "O", "Zn", "O", "Zn", "O", "Mg", "O", "Zn", "O", "Zn", "O", "Mg", "O", "Zn", "O", "Zn", "O", "Zn", "O", "Zn", "O", "Zn", "O", "Zn", "O", "Zn", "O", "Zn", "O", "Mg", "O", "Zn", "O", "Zn", "O", "Zn", "O", "Mg", "O", "Zn", "O", "Zn", "O", "Mg", "O", "Zn", "O", "Zn", "O", "Zn", "O", "Zn", "O", "Zn", "O", "Zn", "O", "Zn", "O", "Zn", "O", "Zn", "O", "Zn", "O", "Zn", "O", "Zn", "O", "Zn", "O", "Zn", "O", "Zn", "O", "Zn", "O", "Zn", "O", "Zn", "O", "Zn", "O", "Zn", "O", "Zn", "O", "Zn", "O", "Zn", "O", "Zn", "O", "Zn", "O", "Zn", "O", "Zn", "O", "Zn", "O", "Zn", "O", "Zn", "O", "Zn", "O", "Zn", "O", "Zn", "O", "Zn", "O", "Zn", "O", "Zn", "O", "Zn", "O", "Zn", "O", "Zn", "O", "Zn", "O"], "positions_A": [[1.269, 0.003, 1.883], [3.234, 6.363, 1.907], [3.87, 1.601, 0.945], [0.666, 1.593, 0.935], [1.277, 4.78, 4.739], [3.256, 4.764, 4.741], [3.865, 6.361, 3.773], [0.668, 0.0, 3.745], [1.267, 3.185, 1.877], [3.229, 3.181, 1.924], [3.871, 4.761, 0.946], [0.666, 4.777, 0.936], [1.277, 1.584, 4.74], [3.256, 1.593, 4.742], [3.86, 3.178, 3.777], [0.685, 3.182, 3.747], [6.464, 0.002, 1.893], [8.44, 0.0, 1.901], [9.056, 1.591, 0.923], [5.846, 1.596, 0.926], [6.461, 4.77, 4.723], [8.433, 4.77, 4.73], [9.057, 6.363, 3.768], [5.842, 0.001, 3.754], [6.474, 3.183, 1.906], [8.448, 3.182, 1.906], [9.056, 4.774, 0.923], [5.846, 4.77, 0.927], [6.461, 1.596, 4.723], [8.433, 1.592, 4.73], [9.074, 3.181, 3.771], [5.821, 3.183, 3.757], [1.269, 3.185, 7.546], [3.234, 3.181, 7.571], [3.87, 4.783, 6.609], [0.666, 4.775, 6.599], [1.277, 1.598, 10.403], [3.256, 1.582, 10.405], [3.865, 3.179, 9.437], [0.668, 3.182, 9.409], [1.267, 0.003, 7.54], [3.229, 6.363, 7.588], [3.871, 1.579, 6.61], [0.666, 1.595, 6.6], [1.277, 4.766, 10.404], [3.256, 4.775, 10.405], [3.86, 6.36, 9.44], [0.685, 0.0, 9.411], [6.464, 3.184, 7.556], [8.44, 3.182, 7.565], [9.056, 4.773, 6.587], [5.846, 4.778, 6.59], [6.461, 1.588, 10.387], [8.433, 1.588, 10.393], [9.057, 3.181, 9.431], [5.842, 3.183, 9.418], [6.474, 0.001, 7.57], [8.448, 0.0, 7.569], [9.056, 1.592, 6.587], [5.846, 1.588, 6.59], [6.461, 4.778, 10.387], [8.433, 4.774, 10.394], [9.074, 6.363, 9.435], [5.821, 0.001, 9.421], [1.282, 0.001, 13.222], [3.251, 6.363, 13.236], [3.872, 1.59, 12.265], [0.661, 1.592, 12.251], [1.282, 4.774, 16.054], [3.251, 4.772, 16.069], [3.872, 6.363, 15.098], [0.661, 0.001, 15.083], [1.282, 3.183, 18.887], [3.251, 3.181, 18.901], [3.872, 4.772, 17.93], [0.661, 4.774, 17.916], [1.282, 1.592, 21.719], [3.251, 1.59, 21.734], [3.872, 3.181, 20.763], [0.661, 3.183, 20.748], [1.282, 3.183, 13.222], [3.251, 3.181, 13.236], [3.872, 4.772, 12.265], [0.661, 4.774, 12.251], [1.282, 1.592, 16.054], [3.251, 1.59, 16.069], [3.872, 3.181, 15.098], [0.661, 3.183, 15.083], [1.282, 0.001, 18.887], [3.251, 6.363, 18.901], [3.872, 1.59, 17.93], [0.661, 1.592, 17.916], [1.282, 4.774, 21.719], [3.251, 4.772, 21.734], [3.872, 6.363, 20.763], [0.661, 0.001, 20.748], [6.463, 0.001, 13.222], [8.432, 6.363, 13.236], [9.054, 1.59, 12.265], [5.842, 1.592, 12.251], [6.463, 4.774, 16.054], [8.432, 4.772, 16.069], [9.054, 6.363, 15.098], [5.842, 0.001, 15.083], [6.463, 3.183, 18.887], [8.432, 3.181, 18.901], [9.054, 4.772, 17.93], [5.842, 4.774, 17.916], [6.463, 1.592, 21.719], [8.432, 1.59, 21.734], [9.054, 3.181, 20.763], [5.842, 3.183, 20.748], [6.463, 3.183, 13.222], [8.432, 3.181, 13.236], [9.054, 4.772, 12.265], [5.842, 4.774, 12.251], [6.463, 1.592, 16.054], [8.432, 1.59, 16.069], [9.054, 3.181, 15.098], [5.842, 3.183, 15.083], [6.463, 0.001, 18.887], [8.432, 6.363, 18.901], [9.054, 1.59, 17.93], [5.842, 1.592, 17.916], [6.463, 4.774, 21.719], [8.432, 4.772, 21.734], [9.054, 6.363, 20.763], [5.842, 0.001, 20.748]]}, "superlattice_after_relaxing": {"cell_A": [[10.362, 0.0, 0.0], [0.0, 6.364, 0.0], [0.0, 0.0, 22.657]], "symbols": ["Mg", "O", "Zn", "O", "Zn", "O", "Zn", "O", "Mg", "O", "Zn", "O", "Zn", "O", "Mg", "O", "Zn", "O", "Zn", "O", "Zn", "O", "Zn", "O", "Zn", "O", "Zn", "O", "Zn", "O", "Zn", "O", "Mg", "O", "Zn", "O", "Zn", "O", "Zn", "O", "Mg", "O", "Zn", "O", "Zn", "O", "Mg", "O", "Zn", "O", "Zn", "O", "Zn", "O", "Zn", "O", "Zn", "O", "Zn", "O", "Zn", "O", "Zn", "O", "Zn", "O", "Zn", "O", "Zn", "O", "Zn", "O", "Zn", "O", "Zn", "O", "Zn", "O", "Zn", "O", "Zn", "O", "Zn", "O", "Zn", "O", "Zn", "O", "Zn", "O", "Zn", "O", "Zn", "O", "Zn", "O", "Zn", "O", "Zn", "O", "Zn", "O", "Zn", "O", "Zn", "O", "Zn", "O", "Zn", "O", "Zn", "O", "Zn", "O", "Zn", "O", "Zn", "O", "Zn", "O", "Zn", "O", "Zn", "O", "Zn", "O", "Zn", "O"], "positions_A": [[1.271, 0.0, 1.886], [3.229, 6.364, 1.905], [3.869, 1.6, 0.949], [0.671, 1.59, 0.944], [1.277, 4.779, 4.74], [3.257, 4.762, 4.731], [3.863, 6.362, 3.768], [0.671, -0.001, 3.745], [1.27, 3.182, 1.877], [3.228, 3.182, 1.924], [3.869, 4.764, 0.95], [0.671, 4.775, 0.944], [1.277, 1.584, 4.739], [3.257, 1.599, 4.73], [3.863, 3.181, 3.769], [0.689, 3.181, 3.744], [6.464, 0.002, 1.908], [8.44, 0.001, 1.901], [9.06, 1.591, 0.923], [5.842, 1.595, 0.941], [6.462, 4.767, 4.733], [8.436, 4.77, 4.73], [9.06, 6.363, 3.765], [5.842, 0.0, 3.768], [6.473, 3.184, 1.915], [8.447, 3.183, 1.906], [9.06, 4.774, 0.923], [5.842, 4.772, 0.941], [6.462, 1.598, 4.733], [8.436, 1.593, 4.73], [9.077, 3.181, 3.768], [5.82, 3.182, 3.765], [1.274, 3.182, 7.543], [3.232, 3.182, 7.556], [3.869, 4.785, 6.598], [0.672, 4.772, 6.602], [1.283, 1.598, 10.397], [3.259, 1.58, 10.383], [3.866, 3.18, 9.419], [0.674, 3.181, 9.403], [1.271, -0.0, 7.538], [3.229, 6.364, 7.578], [3.869, 1.578, 6.598], [0.672, 1.592, 6.602], [1.284, 4.765, 10.398], [3.26, 4.781, 10.383], [3.866, 6.363, 9.421], [0.692, -0.001, 9.405], [6.466, 3.183, 7.566], [8.442, 3.182, 7.564], [9.06, 4.772, 6.587], [5.845, 4.776, 6.597], [6.465, 1.584, 10.389], [8.438, 1.587, 10.392], [9.062, 3.181, 9.429], [5.843, 3.182, 9.425], [6.476, 0.001, 7.571], [8.45, 0.0, 7.568], [9.06, 1.592, 6.587], [5.845, 1.59, 6.597], [6.465, 4.78, 10.389], [8.437, 4.775, 10.392], [9.08, 6.363, 9.432], [5.821, 0.0, 9.421], [1.282, 0.001, 13.23], [3.253, 6.363, 13.222], [3.869, 1.595, 12.247], [0.661, 1.592, 12.256], [1.281, 4.774, 16.065], [3.251, 4.773, 16.061], [3.87, 6.363, 15.085], [0.661, 0.001, 15.091], [1.28, 3.183, 18.9], [3.251, 3.181, 18.897], [3.87, 4.773, 17.923], [0.661, 4.774, 17.926], [1.275, 1.591, 21.737], [3.25, 1.591, 21.738], [3.867, 3.181, 20.761], [0.659, 3.182, 20.761], [1.281, 3.183, 13.232], [3.25, 3.181, 13.226], [3.869, 4.768, 12.246], [0.661, 4.773, 12.256], [1.281, 1.592, 16.065], [3.252, 1.59, 16.061], [3.871, 3.181, 15.087], [0.66, 3.183, 15.093], [1.281, 0.001, 18.899], [3.252, 6.364, 18.899], [3.87, 1.59, 17.923], [0.661, 1.592, 17.926], [1.276, 4.774, 21.737], [3.25, 4.772, 21.739], [3.868, 6.363, 20.764], [0.659, 0.0, 20.76], [6.459, 0.001, 13.229], [8.431, 6.364, 13.225], [9.051, 1.59, 12.255], [5.843, 1.591, 12.253], [6.46, 4.774, 16.064], [8.432, 4.773, 16.059], [9.052, 6.363, 15.086], [5.841, 0.001, 15.091], [6.459, 3.183, 18.899], [8.431, 3.182, 18.891], [9.052, 4.772, 17.919], [5.841, 4.774, 17.926], [6.457, 1.592, 21.736], [8.43, 1.591, 21.724], [9.05, 3.182, 20.751], [5.839, 3.183, 20.761], [6.459, 3.183, 13.227], [8.431, 3.182, 13.225], [9.051, 4.773, 12.255], [5.843, 4.774, 12.253], [6.46, 1.592, 16.064], [8.432, 1.59, 16.059], [9.051, 3.181, 15.087], [5.842, 3.183, 15.09], [6.459, 0.001, 18.9], [8.43, 6.364, 18.891], [9.052, 1.59, 17.919], [5.841, 1.591, 17.926], [6.457, 4.773, 21.736], [8.43, 4.773, 21.724], [9.05, 6.364, 20.751], [5.84, 0.001, 20.762]]}, "run_times": ["r²SCAN+rVV10 relaxation of a strained layer in VASP, 2 runs (4 to 32 atoms): 139 to 1,837 s each on 16 vCPUs (AMD EPYC).", "r²SCAN and HSE06 levels of a strained layer in VASP, 2 runs (4 to 32 atoms): 332 to 4,215 s each on 16 vCPUs (AMD EPYC).", "r²SCAN levels of a strained layer, without and with spin–orbit coupling, in VASP, 2 runs (4 to 32 atoms): 54 to 795 s each on 16 vCPUs (AMD EPYC, Intel Xeon).", "r²SCAN relaxation of the superlattice in VASP (128 atoms): 915 s on 60 vCPUs (Intel Xeon)."]}